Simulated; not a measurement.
{"formula": "V3GeC", "space_group": "Cmcm", "property": "dilute substitutional solute", "of": {"solute": "O", "on_the_site_of": "C"}, "method": {"name": "r²SCAN supercell, relaxed in a fixed cell and corrected for its strain", "program": "dft", "known_error": "In pure non-magnetic metals, plain r²SCAN missed 22 measured heats of solution by 0.13 eV on average and up to 0.5, 32 changes of volume by 0.6 Å³ and up to 3.8, with transition metals' the worst, and 18 bindings with a vacancy by 0.07 eV and up to 0.2, and all three heats at saturation were 0.3 to 0.7 eV too high; no compound was checked."}, "notes": ["One atom of O took the place of one of C in a supercell of 80 atoms that repeats every 9.9 Å, and the atoms were relaxed in the fixed cell."], "values": {"replaces": "C", "heat_of_solution_from_its_element_eV": -3.33, "chemical_potential_of_the_replaced_atom_for_that_heat_from_its_element_eV": -1.16, "heat_of_solution_at_saturation_eV": 0.95, "change_of_volume_Å3_per_solute_atom": -0.5}, "structure": {"cell": {"a": 3.058, "b": 9.949, "c": 7.819}, "sites": [["V", "4c", 0, 0.0413, 0.25], ["V", "8f", 0, 0.3702, 0.0484], ["Ge", "4c", 0, 0.7438, 0.25], ["C", "4a", 0, 0, 0]], "relaxed_in": "r²SCAN", "starting_structure": "a calculated one from the Materials Project"}, "ground_state": {"method": "r²SCAN", "program": "dft", "energy_above_hull_meV_per_atom": 0, "magnetic_order": "none"}, "notes_on_the_results": {"notes": ["Its heat of solution on C is −3.33 eV, counted from O₂ molecules, so dissolving it gives off heat. That is for the growth of the host that favours the solute most, with a chemical potential, counted from the element at 0 K, of −1.16 eV for C, in equilibrium with solid V₁₀Ge₆C (structure by analogy) and solid V₂C (structure by analogy). At saturation the heat on C is 0.95 eV, with chemical potentials, counted from the elements at 0 K, of −4.28 eV for O and −1.16 eV for C, in equilibrium with solid V₁₀Ge₆C (structure by analogy), solid V₂C (structure by analogy) and solid V₅O₆ from our own calculations. That heat depends on how stable solid V₁₀Ge₆C, solid V₂C and solid V₅O₆ really are, for which only a predicted structure was used. The higher the heat at saturation, the less dissolves there. The other elements' sites weren't calculated, and may be cheaper.", "Relaxing moves the nearest atoms: 6 V by 0.02 Å outwards on average. The O stays on the site, and as nearest neighbours has 6 V at 1.99 to 2.06 Å. By the cell's stress and the host's bulk modulus, each atom of O would shrink the crystal by 0.5 Å³, or 4% of a mean atom's volume. This state has no moments, and no run started with one on the solute.", "No site between the atoms was calculated. The cell was relaxed again after the O had been pushed 0.3 Å off its place, so that no symmetry could hold it. That gained no more than 0.02 eV. A lower form may still have been missed. Zero-point motion and the entropy of vibrations are left out."]}, "run_times": {"this_property": ["Choice of a supercell: 3 s on 16 vCPUs (AMD EPYC).", "r²SCAN single point (10 atoms, 1,200 k-points): 4 s on one H100 GPU.", "r²SCAN single point, 4 runs: from 37 s (10 atoms, 1,200 k-points) to 2.1 min (80 atoms, 150 k-points) on 16 vCPUs (AMD EPYC), summing to 5.3 min.", "r²SCAN relaxation in a fixed cell, 3 runs (80 atoms, 3×3×3 k-mesh): from 46 s (5 steps) to 2.3 min (6 steps) on 16 vCPUs (AMD EPYC), summing to 4.0 min.", "Together these used 2.5 vCPU-hours and 4 s of an H100.", "Its runs, timed or not, include those on the perfect crystal, but not any shared ones behind its elements' energies and its competing phases."]}}